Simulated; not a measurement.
{"formula": "K3PaCl7", "space_group": "Cm", "property": "relaxed structure and formation energy", "method": {"name": "r²SCAN+rVV10", "program": "dft", "known_error": "On compounds of Pa to Cm in our tests, with or without rVV10, it missed over 50 measured formation enthalpies by 0.07 to 0.08 eV per atom and 147 volumes by 2.2% on average. Its competing phases and elements may have used any of our builds. Put on one zero, their energies agreed within 0.13 meV per atom in nine of ten, but about one magnetic run in fifty ended in another state."}, "notes": ["A learned potential took the relaxation's first steps, and DFT finished it. No distortion of lower symmetry was looked for, except any that an order of spins or orbitals brings, so the crystal may be unstable against one.", "The values with spin–orbit coupling rest on a further run, with no atom moved and the spins started along c. All the others leave it out. With Pa to Cm we haven't tested the coupling's effect on the formation energy against measurement, and it can differ much between functionals and between programs.", "The hull is built from a list of measured and predicted phases of these elements, in the same method. Most of those were relaxed by a learned potential and then loosely by DFT, which in a few left the potential's cell as it was.", "In our tests the cohesive energies of Th to Cm missed by up to 1 eV per atom.", "A label such as K1 counts that element's sites, in the structure's order.", "The formation energy is relative to bcc K, tetragonal Pa and Cl₂ molecules.", "Our list of phases has no other structure of this formula, so none was compared.", "Few compounds of Pa have been made, so a missing competing phase is likelier than usual.", "A partly filled 5f shell has several states in r²SCAN, and a calculation can end in one that is up to 0.1 eV per atom above the lowest, with another gap and another ranking of the magnetic orders.", "The moments on protactinium are the spins alone, without the orbital moment, which opposes the spin and is usually as large or larger. The real moments on protactinium, and their order, may be quite different, or they may vanish.", "Protactinium has no stable isotope, so this crystal is radioactive.", "With spin–orbit coupling a gap in r²SCAN+rVV10 is usually too narrow, so it needn't be nearer the real one than the gap without.", "r²SCAN+rVV10 can choose the wrong magnetic order, or give one to a crystal that really has none."], "caution": "Some of these results are doubtful; see the notes after them.", "values": {"formation_energy_eV_per_atom": -2.303, "energy_above_hull_meV_per_atom": 28, "cohesive_energy_eV_per_atom": 4.01, "band_gap_eV": 1.11, "gap_is_direct": true, "least_direct_gap_eV": 1.11, "density_g_per_cm3": 2.92, "volume_Å3_per_atom": 30.79, "magnetic_order": "ferromagnetic", "kind_of_order_is_decided_in_this_method": false, "net_moment_μB_per_formula_unit": 1.0, "formation_energy_with_spin_orbit_eV_per_atom": -2.302, "band_gap_with_spin_orbit_eV": 0.91, "dimensions_of_bonding": 3, "is_polar": true, "nearest_neighbours_Å": {"Pa–Cl": 2.67, "K–Cl": 3.0}, "neighbours": {"K1": "7 Cl at 3.01 to 3.45 Å", "K2": "7 Cl at 3.00 to 3.28 Å", "Pa": "7 Cl at 2.67 to 2.87 Å", "Cl1, Cl2, Cl3, Cl4 and Cl5": "1 Pa at 2.67 to 2.87 Å and 3 K at 3.00 to 3.45 Å"}, "lowest_mixture_of_other_formulas": [{"formula": "K2PaCl6", "space_group": "P2_1/c", "share_of_atoms": 0.818, "formation_energy_eV_per_atom": -2.341, "structure_is_from": "Alexandria"}, {"formula": "KCl", "space_group": "Fm-3m", "share_of_atoms": 0.182, "formation_energy_eV_per_atom": -2.288, "structure_is_from": "the Materials Project"}], "energy_above_that_mixture_meV_per_atom": 28}, "structure": {"cell": {"a": 10.536, "b": 9.779, "c": 8.093, "beta": 125.68}, "sites": [["K", "2a", 0, 0, 0], ["K", "4b", -0.0035, 0.2763, 0.4095], ["Pa", "2a", 0.4464, 0, 0.8566], ["Cl", "2a", 0.143, 0, 0.476], ["Cl", "2a", 0.3033, 0, 0.0425], ["Cl", "2a", 0.6367, 0, 0.7399], ["Cl", "4b", 0.1453, 0.3264, 0.1639], ["Cl", "4b", 0.3785, 0.2575, 0.6913]], "relaxed_in": "r²SCAN+rVV10", "before_relaxation": {"source": "a calculated one from the Alexandria database", "space_group": "Cm", "cell": {"a": 10.785, "b": 10.194, "c": 8.205, "beta": 125.99}, "sites": [["K", "2a", 0, 0, 0], ["K", "4b", 0.0011, 0.2711, 0.4301], ["Pa", "2a", 0.4503, 0, 0.8756], ["Cl", "2a", 0.1477, 0, 0.4969], ["Cl", "2a", 0.3093, 0, 0.0585], ["Cl", "2a", 0.6319, 0, 0.7512], ["Cl", "4b", 0.1473, 0.3337, 0.1797], ["Cl", "4b", 0.3801, 0.249, 0.7125]]}}, "notes_on_the_results": {"notes": ["The magnetic order is undecided, since the lowest states are too close to rank with confidence. The spins lie 7.2 Å or more apart and hardly couple, so they would be paramagnetic at all but the lowest temperatures.", "The band gap is direct, at the zone-boundary point k = (1, 0, −0.5). Both edges of the gap belong to the majority spin. r²SCAN puts the filled 5f levels of protactinium too high and the empty ones too low, so the real gap may be much wider than r²SCAN's, as it was by 1.5 to 2 eV in our tests of three dioxides. Here k is in the reciprocal axes of the conventional cell."]}, "run_times": {"relaxation_and_ground_state": ["The learned potential PET-MAD, first guess at the structure, which DFT may not use (11 atoms): 10 s on 4 vCPUs (Intel Xeon).", "r²SCAN+rVV10 single point, 3 runs (11 atoms, 32 k-points): from 9 s (light settings) to 38 s (spin-polarised) on 4 vCPUs, summing to 60 s.", "r²SCAN+rVV10 single point, 10 runs (spin-polarised): from 8 s (22 atoms, 16 k-points, light settings) to 81 s (22 atoms, 64 k-points) on 16 vCPUs (Intel Xeon), summing to 4.0 min.", "r²SCAN+rVV10 relaxation (11 atoms, 32 k-points, spin-polarised, 6 steps): 17 s on 16 vCPUs (Intel Xeon).", "r²SCAN+rVV10 single point with band energies, 3 runs (11 atoms, spin-polarised): from 12 s (24 k-points, bands at 14 k-points) to 66 s (128 k-points, bands at 5 k-points) on 16 vCPUs (Intel Xeon), summing to 2.1 min.", "r²SCAN+rVV10+SOC single point with band energies, 2 runs (11 atoms, 24 k-points): 32 s (bands at 14 k-points) and 57 s (with a search for the band edges over many further k-points) on 16 vCPUs (Intel Xeon).", "Together these used 2.2 vCPU-hours."]}}